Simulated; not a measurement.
{"fragment": "WO(N(CH3)2)", "formula": "WC2H6NO", "face": "W(110)", "about": "Part of a network of reactions for the thermal atomic layer deposition of W on itself. The slab was cut from the crystal at rev-vdW-DF2's lattice (a = 3.172 Å), and is 6.7 Å thick, with its lowest 50% of atoms held. In rev-vdW-DF2's tests of this slab with Cl, CO and an adatom, a finer k-mesh than the energies' moved an energy of adsorption by up to 0.04 eV (2.1%), a wider cell (where the site was the same) by 0.010 eV (0.5%), and more held layers by 0.02 eV (0.8%), where the percentages are of those energies' mean size.", "method": "Plane-wave PAW DFT. rev-vdW-DF2 made the structures and vibrations, from starts that learned potentials proposed, and r²SCAN+rVV10, optB88-vdW and RPBE are single points on those structures. optB88-vdW is close kin to rev-vdW-DF2, so their agreement shows little, and RPBE has no dispersion, so it binds large fragments too weakly. A star marks what is adsorbed. Each fragment is alone in its cell on a clean face, where a film that grows is crowded and rough. Energies are electronic, with no zero-point energy unless they say so. The slab is W64, with its lowest 32 atoms held, in a cell of 1.14 nm² by 25 Å, with a dipole correction. Its k-mesh is 3×3 for structures and 3×3 for energies, which are extrapolated from a Gaussian smearing of 0.2 eV. Each energy had a search for lower electronic states. rev-vdW-DF2's also tested for a magnet, and the other methods have spin only where it found one. Free molecules and solids were relaxed in rev-vdW-DF2 too, in cells and meshes of their own, and each method has one cutoff for them and the slab. Atoms count as bonded within 1.22 times the sum of their covalent radii plus 0.1 Å, and hollows of different stacking aren't told apart. Wavenumbers are with the slab held still, so by the reduced mass the stretch of a bond to one of its atoms is too low, by up to about half where that atom is much the lighter.", "search": "The learned potential PET-MAD relaxed 112 starts, which were made by docking it at random sites. It then tried 96 changes to the lowest. Another learned potential relaxed 144 more starts. DFT relaxed 5 of the proposed structures.", "known_errors": ["Against 9 binding energies of H, O and small molecules on Ru, Rh and Ir, derived from measurements, the mean absolute error was 0.33 eV (29% of the mean size) in rev-vdW-DF2, 0.49 (43%) in r²SCAN+rVV10, 0.33 (29%) in optB88-vdW and 0.29 (25%) in RPBE. In rev-vdW-DF2, all of them were too strong. RPBE's error is mostly that of NH₃ and two alkanes, which it binds too weakly or not at all. In rev-vdW-DF2, 7 differences between them of over 0.2 eV (0.61 on average) were 25% off, and 100% had the right sign. So rev-vdW-DF2 missed our pass mark (0.2 eV and 25%, with differences under 50% off and 85% right in sign). Trends between faces are barely tested. No measured case had a halogen, a precursor or a large ligand, or was on Mo or a compound.", "In all 26 whole reactions that were checked against tabulated enthalpies (of metal halides, carbonyls and RuO₄), all four methods put the way from the gaseous precursor to the film too far uphill, by a mean 1.6 to 1.9 eV a molecule (47% to 57% of the mean size). Their spread doesn't show this error, and how it's shared among the steps is unknown.", "A random 75 early fragments were searched again, about three times as hard and from another seed. In rev-vdW-DF2 that found a state over 0.1 eV lower (3% of a mean formation energy) in 6 of them, by at most 0.8 eV. The larger ones among them had had about 50 to 65 starts on PET-MAD, where later ones have 112."], "formation_energy_eV": {"reaction": "W(solid) + 2 CH4(g) + NH3(g) + H2O(g) → WO(N(CH3)2)* + 3.5 H2(g)", "rev-vdW-DF2": -0.36, "r²SCAN+rVV10": -0.25, "optB88-vdW": -0.58, "RPBE": 1.08, "range": "1.66 eV, 293% of their mean size (0.33 eV without RPBE)", "signs": "differ, but only by RPBE's"}, "in_rev-vdW-DF2": {"bonded": "W to 4 W; N to 1 W; O to 1 W", "bonds_to_the_slab_Å": {"W1–W(s)": [2.54, 2.54, 2.81, 2.87], "N6–W(s)": [2.24], "O11–W(s)": [1.97]}, "own_bonds_Å": {"W1–N6": 2.14, "C2–N6": 1.48, "N6–C7": 1.48, "W1–O11": 1.9}, "bader_charge_e": -0.84, "bader_charges_e": {"W1": 0.74, "C2": 0.29, "N6": -1.15, "C7": 0.29, "O11": -1.05}, "work_function_eV": {"clean": 5.02, "with_it": 4.34}, "d_band_centre_of_the_bonded_atoms_when_clean_eV": 0.0, "largest_move_of_a_slab_atom_Å": 0.27, "wavenumbers_cm-1": "76 97 99 145 154 180 216 239 262 272 284 403 420 499 643 891 988 1056 1088 1113 1181 1368 1393 1407 1421 1426 1435 2873 2877 2930 2932 2990 2992", "poses_and_their_eV_above_it_on_the_structures_mesh": [["W to 4 W; N to 1 W; O to 1 W", 0.0], ["W to 4 W; N to 1 W; O to 3 W", 0.54], ["W to 4 W; O to 2 W", 0.58], ["W to 3 W; O to 1 W", 0.63]], "structure_Å": "W1 0.00 0.00 1.93; C2 -2.79 0.50 3.15; H3 -3.73 1.09 3.11; H4 -2.98 -0.49 2.71; H5 -2.52 0.36 4.22; N6 -1.71 1.20 2.43; C7 -1.43 2.45 3.17; H8 -2.30 3.13 3.12; H9 -1.22 2.23 4.23; H10 -0.56 2.97 2.73; O11 1.53 -1.08 2.20; W(s) -0.96 -1.31 -0.02; W(s) -1.87 1.32 0.20; W(s) 1.85 -1.31 0.27; W(s) 0.91 1.34 -0.01"}, "run_times": ["a search for a fragment's poses with the learned potential PET-MAD (75 atoms): 553 s on 16 vCPUs (AMD EPYC).", "relaxations with a learned potential, and not DFT (75 atoms): 18 s on one shared H100.", "rev-vdW-DF2 relaxation of a slab, 6 runs (64 to 75 atoms): 78 to 1,745 s each on 16 vCPUs (AMD EPYC, Intel Xeon).", "rev-vdW-DF2 single point on a slab, with a search for lower electronic states, 3 runs (64 to 75 atoms): 122 to 621 s each on 16 vCPUs (AMD EPYC, Intel Xeon).", "r²SCAN+rVV10 single point on a slab, with a search for lower electronic states, 2 runs (64 to 75 atoms): 151 to 316 s each on 16 vCPUs (AMD EPYC, Intel Xeon).", "optB88-vdW single point on a slab, with a search for lower electronic states, 2 runs (64 to 75 atoms): 45 to 113 s each on 16 vCPUs (AMD EPYC, Intel Xeon).", "RPBE single point on a slab, with a search for lower electronic states, 2 runs (64 to 75 atoms): 29 to 210 s each on 16 vCPUs (AMD EPYC, Intel Xeon).", "rev-vdW-DF2 force constants of an adsorbate by finite differences in the DFT code, 2 runs (75 atoms): 1,939 to 3,240 s each on 16 vCPUs (Intel Xeon)."]}